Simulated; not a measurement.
{"formula": "HfO2", "space_group": "I4_1/amd", "property": "spin–orbit splittings at the band edges", "method": {"name": "r²SCAN with spin–orbit coupling", "program": "dft", "known_error": "In our tests on 11 semiconductors with no atom heavier than tellurium, r²SCAN's split-off energies were typically 5% under the measured ones (in Carrier and Wei, arXiv:cond-mat/0403409), while its gaps are usually too narrow, and its spin splittings have had only one test against measurement (Sakano et al., arXiv:1205.3005)."}, "notes": ["The bands, and so the gap, were made self-consistent with spin–orbit coupling, with no atom moved.", "The crystal has an inversion, which with time reversal keeps every level twofold, so no band's spins are split.", "Coordinates of k are in the reciprocal axes of the conventional cell.", "The remaining notes are on the crystal's structure and ground state.", "The gap in r²SCAN is typically 20 to 30% too narrow, by our tests."], "values": {"r²SCAN_gap_without_the_coupling_eV": 5.03, "r²SCAN_gap_with_the_coupling_eV": 5.02, "valence_top_at": "near k = (0, 0, 0.92)", "conduction_bottom_at": "Γ", "valence_spin_splitting_meV": 0, "valence_spin_splitting_coefficient_α_eV_Å": 0, "conduction_spin_splitting_meV": 0, "conduction_spin_splitting_coefficient_α_eV_Å": 0}, "measured": ["Measured on HfO2 (phase not stated): band gap 6.0 eV.", "Measured on HfO2 (phase not stated): band gap 5.8 eV.", "Measured on HfO2 (monoclinic, P21/c): band gap 5.7 eV."], "structure": {"origin_choice": 2, "cell": {"a": 3.993, "c": 10.546}, "sites": [["Hf", "4a", 0, 0.75, 0.125], ["O", "8e", 0, 0.25, 0.0771]], "relaxed_in": "r²SCAN", "starting_structure": "a calculated one from the Open Quantum Materials Database"}, "ground_state": {"method": "r²SCAN", "program": "dft", "energy_above_hull_meV_per_atom": 33, "magnetic_order": "none"}, "notes_on_the_results": {"notes": ["Without the coupling, neither edge is a threefold level that lies clear of the other bands, so no split-off energy is given.", "The remaining notes are on the crystal's structure and ground state.", "The crystal lies 33 meV per atom above another structure of this formula, a measured one (COD 1528988) in space group P2_1/c."]}, "run_times": {"this_property": ["r²SCAN+SOC single point with band energies (6 atoms, 128 k-points, with a search for the band edges over many further k-points): 8 s on 16 vCPUs (AMD EPYC)."]}}